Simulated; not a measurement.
{"property": "XPS core-level shifts at a defect", "host": "bulk 2H-WS₂", "formula": "WS2", "space_group": "P6_3/mmc", "defect": "a vacancy of S next to a vacancy of S", "symbol": "v_S–v_S(0)", "charge": 0, "series": ["Core-level shifts of the host's atoms around native defects in bulk 2H-WS₂"], "method": "Every value is calculated by DFT, and not measured, in the plane-wave PAW program VASP 6.6.1. The cell has 120 sites, on the measured lattice (Schutte et al., Journal of Solid State Chemistry, 1987, doi:10.1016/0022-4596(87)90057-0), with one mean-value k-point, a cutoff of 320 eV and the PAW files S_GW and W_sv. The start is the lowest state of this charge in an earlier search of many sites, shapes and spins, in r²SCAN and HSE06. Its relaxation is in the meta-GGA r²SCAN, as a closed shell. That state's bonds, charges and core levels are used to choose at most three atoms, within 5.5 Å of the defect. On that structure, r²SCAN, the screened hybrid HSE06 and the GGA PBEsol give each one's binding energy as the difference of two total energies (ΔSCF), without and with a whole core hole. Its electron leaves the cell, the valence electrons relax, and the atoms and the other core electrons are held. The hole has no spin, and there is no spin–orbit coupling. Such an energy holds a constant of the PAW file, so only its shift is given, from a reference in the same supercell. Our own code aligns each cell with the perfect one by its far atoms' core levels, and takes out the potential of a charged defect's images, as Kumagai and Oba's point charges (Phys. Rev. B 89, 195205) in the crystal's calculated static permittivity. Bader charges are from critic2, with the smooth valence density summed in the whole density's basins, so they can differ from all-electron ones. The warm-ups start from neutral atoms' density, which in a charged cell draws a harmless warning from VASP's mixer (BRMIX).", "definitions": "A positive shift is to a higher binding energy. It's that between two peaks of one sample, with one Fermi level, in the limit of few defects. A defect that moves the Fermi level also moves all the peaks together, which isn't counted. A charged defect's own potential is counted, with no screening by free carriers or by a nearby defect of the other sign. The initial-state part is from the Kohn–Sham core level in the ground state, and the screening part is the rest, which is negative where the electrons screen the hole better than at the reference. The final state is the one that an SCF with a closed shell reached, and there are no satellites, widths or intensities. Few atoms lie beside a dilute defect, so a shift doesn't show that its peak could be seen. A small v is a vacancy.", "lab_check": "This method missed its lab check, whose mark was a mean miss of 25%. On 36 shifts of a host's atom with one or two known bonds changed, r²SCAN's mean miss was 0.63 eV, or 56% of the measured shifts' mean size (59% in HSE06 and 52% in PBEsol). Of the 34 that were measured at 0.3 eV or more, it gave 33 the right sign and 1 almost no shift, but it gave the smaller shift of Si–H in silicon the wrong sign. All are lines of O, C, Si, Ge or As, so no metal's line was checked, and none was measured at a lone defect in a bulk crystal. They are of the same bond at a surface, at an interface or in a film, where its strain, screening and charge differ. Our shift was too large in 13 of the 14 where our defect was charged (mostly O–H), and too small in 15 of the 22 where it was neutral. On 6 shifts between two forms of a guest, mostly in heavily doped or implanted samples, r²SCAN's mean miss was 2.55 eV (89%), with every sign right. Most of that miss is from two shifts in SiO₂ between forms of opposite charge, which it made about 2.5 times too large.", "known_error": "In our tests in r²SCAN, a cell about twice as large moved 35 shifts at 16 charged defects by a mean 0.02 eV (1.5% of their mean size) and at most 0.08, and 12 shifts at 6 neutral ones by a mean 0.04 eV (6%) and at most 0.15, at a deep defect in silicon. A cutoff of 600 eV with harder PAW files for the light elements moved 20 shifts by a mean 0.01 eV (0.7%). Like atoms' core levels in the perfect cells differ by up to 0.04 eV, and mostly by under 0.01, so a shift of under 0.1 eV means little. Searching 61 defects again, with three times the random moves, found a lower state at 7 of their 183 stable charges (4%).", "notes": ["Any electrons in the empty site are counted in its neighbours' Bader charges, and can be shared out unevenly among like atoms, so only their sum is reliable.", "In our tests on a few gas molecules, the frozen core of this PAW file for S made S 2p shifts about 6% larger than all-electron ΔSCF's in PySCF."], "lines": [{"line": "W 4f", "atom": "W1", "which": "the W whose bonds the defect changes most, or one of several such, which is on or near a site of its own, 2.3 Å from the nearest part of the defect", "neighbours_in_r²SCAN": "4 S at 2.39 Å and 2 W at 2.83 Å", "Bader_charge_in_r²SCAN_e": 0.95, "against": "the line of W in the perfect crystal", "shift_eV": {"r²SCAN": -0.13, "HSE06": -0.1, "PBEsol": -0.13}, "agreement_between_methods": "The three methods don't settle the sign, as at least one is within 0.1 eV of zero. They span 0.03 eV, or 25% of their mean size.", "parts_in_r²SCAN_eV": {"initial_state": -0.04, "screening": -0.09}, "alignment_and_images_included_in_r²SCAN_eV": -0.18, "reference_sites_in_r²SCAN": [{"neighbours": "6 S at 2.40 Å", "Bader_charge_e": 1.36}]}, {"line": "S 2p", "atom": "S9", "which": "of the S at and around the defect, the one with the largest initial-state shift, which is on or near a site of its own, 3.0 Å from the nearest part of the defect", "neighbours_in_r²SCAN": "3 W at 2.39 to 2.44 Å", "Bader_charge_in_r²SCAN_e": -0.68, "against": "the line of S in the perfect crystal", "shift_eV": {"r²SCAN": 0.07, "HSE06": 0.08, "PBEsol": 0.07}, "agreement_between_methods": "The three methods agree that it's within 0.1 eV of zero. They span 0.01 eV.", "parts_in_r²SCAN_eV": {"initial_state": 0.11, "screening": -0.04}, "alignment_and_images_included_in_r²SCAN_eV": -0.18, "reference_sites_in_r²SCAN": [{"neighbours": "3 W at 2.40 Å", "Bader_charge_e": -0.68}]}], "structure_in_r²SCAN": {"shape": "A 3-fold site of S is empty. A 3-fold site of S is empty. The two empty sites are 3.13 Å apart.", "largest_force_eV_per_Å": 0.01, "triplet_above_the_closed_shell_at_this_structure_and_k_point_eV": 0.96, "nearest_and_most_shifted_atoms": {"columns": "atom, x, y and z (Å from the defect's middle), Bader charge (e), and initial-state shift (eV; S 2p and W 4f) from its own site in the perfect crystal, or for one of the defect's own atoms from its reference", "rows": ["W1 -1.405 -0.816 0.001 +0.95 -0.04", "W2 0.004 1.634 0.000 +0.96 -0.03", "W3 1.421 -0.820 0.001 +0.96 -0.03", "S4 -3.035 -0.014 1.560 -0.68 +0.10", "S5 -3.036 -0.015 -1.558 -0.68 +0.10", "S6 -1.525 -2.628 1.559 -0.68 +0.10", "S7 -1.526 -2.628 -1.558 -0.68 +0.10", "S8 1.512 2.641 -1.560 -0.68 +0.11", "S9 1.512 2.641 1.560 -0.68 +0.11", "S10 -1.505 2.649 1.559 -0.68 +0.10", "S11 3.047 -0.016 -1.559 -0.68 +0.11", "S12 -1.507 2.649 -1.558 -0.68 +0.10", "S13 3.049 -0.016 1.559 -0.68 +0.11", "S14 1.546 -2.635 -1.557 -0.68 +0.10", "S15 1.547 -2.635 1.558 -0.68 +0.10", "S16 1.567 -0.909 4.593 -0.68 -0.01"]}, "primitive_cell_Å": ["3.1530 0.0000 0.0000", "-1.5765 2.7306 0.0000", "0.0000 0.0000 12.3230"], "supercell_matrix": [[0, -4, 0], [1, 0, 1], [-5, -3, 0]], "nearest_image_Å": 12.6}, "run_times": ["r²SCAN relaxation in VASP, with core levels and a triplet's single point (118 atoms): 397 s on 16 vCPUs (AMD EPYC).", "r²SCAN relaxation of the perfect cell in VASP, with core levels (120 atoms): 368 s on 16 vCPUs (AMD EPYC).", "r²SCAN single point in VASP, and its Bader charges in critic2, 2 runs (118 to 120 atoms): 146 to 197 s each on 16 vCPUs (AMD EPYC).", "r²SCAN single points without a core hole and with each, in VASP, from a semilocal warm-up, 3 runs (118 to 120 atoms): 343 to 639 s each on 16 vCPUs (AMD EPYC, Intel Xeon).", "HSE06 single point without a core hole, in VASP, from a semilocal warm-up, 2 runs (118 to 120 atoms): 779 to 841 s each on 16 vCPUs (AMD EPYC).", "HSE06 single point with a core hole, in VASP, from a semilocal warm-up, 4 runs (118 to 120 atoms): 912 to 1,335 s each on 16 vCPUs (AMD EPYC, Intel Xeon).", "PBEsol single points without a core hole and with each, in VASP, from a semilocal warm-up, 3 runs (118 to 120 atoms): 160 to 312 s each on 16 vCPUs (AMD EPYC, Intel Xeon).", "PBEsol single point without a core hole, in VASP, from a semilocal warm-up (120 atoms): 90 s on 16 vCPUs (Intel Xeon)."]}